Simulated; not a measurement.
{"molecule": "AsH2(SH)", "what": "The cross section and rate for the ionisation of (sulfanyl)arsine by electrons, with its polarisability, in the gas", "formula": "H3AsS", "ligands": {"SH": "sulfanyl"}, "about": "Each species is calculated as one molecule in vacuum, in its lowest form found. Molecules are chosen to fill series, and some have never been made.", "series": ["The ions of MH2(SH), in the gas", "The ions of AsH2X, in the gas", "The ions of AsH₃₋ₙ(SH)ₙ, in the gas"], "method": {"structure": "The lowest form found of the neutral, a singlet, from starts that the learned potential OrbMol-v2 proposed. It was relaxed in ωB97X-D3(BJ), in PySCF.", "cross_section": "The binary-encounter-Bethe (BEB) model of Kim and Rudd (Phys. Rev. A 50, 3954), a formula with no fitted constant, on the binding and kinetic energies of Hartree–Fock orbitals from PySCF 2.15.1. Those are in def2-TZVP. The level with the largest share (79%) of the orbital that ωB97X-D3(BJ)'s ion lacks is moved to ωB97M-V's vertical ionisation energy, as is any that lies above that, and the others keep Hartree–Fock's energies, which are often too deep. The rates depend strongly on those levels, so they're rougher than the peak. It's the total over all the ions that a collision gives, but leaves out excitation followed by autoionisation. Orbitals of like energies are listed together. Atoms beyond Ne have that basis uncontracted, and SBKJC core potentials, after Huo and Kim (Chem. Phys. Lett. 319, 576). Ionisation from those cores is left out.", "on_G₀W₀'s_levels": "The same sum, on ωB97X-D3(BJ)'s orbitals in that basis, with their binding energies from PySCF's G₀W₀ (density-fitted, by analytic continuation), and with no level moved. Each estimates a band of the photoelectron spectrum, without spin–orbit coupling, though beyond about 20 eV a real band often breaks up into satellites. Levels that DFT puts deeper than 40 eV only keep DFT's energies, and are marked so. A level's make-up is Löwdin's, in the free atoms' orbitals.", "dipole_and_polarisability": "ωB97M-V without its VV10 term, in PySCF, with all electrons in x2c-TZVPPall and diffuse functions. The polarisability is the electronic part alone, from the dipole in small static fields."}, "checks_against_measurements": ["On 13 measured peak cross sections of main-group molecules (etchants, CO2 and halides of Si, Ga, Ge and Sn), BEB on Hartree–Fock's levels is off by a mean of 1.54 Å² (20.6%), and it misses the limits that were set beforehand (20% in values, 50% in their differences, and 85% of those with the right sign). Its mean signed error is -9.8%, and its largest is 3.71 Å². Its differences between related molecules are 38% off, and 10 of the 11 that are clearly not zero have the right sign. On those 13, BEB on G₀W₀'s levels is off by 22.7%, and misses the limits too. On 7 more (alcohols, oxides of nitrogen and C2H2), which are too few to judge, the two are off by 12.5% and 20.6%, or 16.1% and 19.5% with a rough value for SiMe4.", "The rates, and the cross sections away from the peak, aren't checked.", "On 240 measured photoelectron bands up to 20 eV, of 50 small closed-shell molecules with no metal (matched in order), G₀W₀ is off by a mean of 0.24 eV (1.6%) and at most 1.0 eV, which passes the limit of 3% that was set beforehand. On 58 measured first bands of closed shells, many with heavy atoms, G₀W₀ is off by a mean of 0.15 eV (1.3%) and at most 0.5 eV, which passes the limit of 3% that was set beforehand. Radicals' aren't checked.", "On 16 measured polarisabilities (of hydrides, halides, three metallocenes and OsO4), ωB97M-V is off by a mean of 0.31 Å³ (3.6%), which passes the limit of 6% that was set beforehand, as do its trends. It had no case like this one, so this counts as unchecked."], "vertical_ionisation_energy_eV": {"ωB97M-V": 9.68, "PBE0-D3(BJ)": 9.6, "r²SCAN-D4": 9.57, "B2GP-PLYP-D3(BJ)": 9.63, "CCSD(T)": 9.74}, "Hartree–Fock_orbitals_[binding_eV,kinetic_eV,electrons]": [[10.1, 17.9, 2, "moved to the ionisation energy"], [10.2, 16.0, 2], [12.9, 16.2, 2], [14.1, 14.4, 2], [14.8, 18.0, 2], [22.0, 11.8, 2], [26.8, 10.4, 2]], "BEB_cross_section_Å²": {"10 eV": 0.0614, "12 eV": 0.795, "15 eV": 2.11, "20 eV": 4.43, "30 eV": 7.14, "50 eV": 8.84, "70 eV": 8.83, "100 eV": 8.16, "200 eV": 6.0, "500 eV": 3.31, "1000 eV": 1.96}, "its_peak": {"eV": 59, "Å²": 8.93}, "BEB_rate_coefficient_for_Maxwellian_electrons_m³_per_s": {"kT = 2 eV": {"value": 3.7e-16, "with_the_methods'_highest_and_lowest_ionisation_energies": [3.7e-16, 3.9e-16]}, "kT = 3 eV": {"value": 2.8e-15, "with_the_methods'_highest_and_lowest_ionisation_energies": [2.7e-15, 2.9e-15]}, "kT = 5 eV": {"value": 1.6e-14, "with_the_methods'_highest_and_lowest_ionisation_energies": [1.6e-14, 1.6e-14]}, "kT = 10 eV": {"value": 7.4e-14, "with_the_methods'_highest_and_lowest_ionisation_energies": [7.4e-14, 7.5e-14]}}, "on_G₀W₀'s_levels": {"G₀W₀_levels_[binding_eV,kinetic_eV,electrons,make-up]": [[9.8, 18.8, 2, "90% S 3p"], [10.1, 15.8, 2, "55% As 4p, 22% S 3p"], [12.5, 16.3, 2, "41% S 3p, 35% As 4p"], [13.5, 14.5, 2, "46% H 1s, 44% As 4p"], [14.1, 18.0, 2, "54% S 3p, 24% H 1s"], [19.9, 12.1, 2, "45% As 4s, 29% H 1s"], [23.3, 10.4, 2, "56% S 3s"]], "BEB_cross_section_Å²": {"10 eV": 0.0351, "12 eV": 0.762, "15 eV": 2.24, "20 eV": 4.64, "30 eV": 7.6, "50 eV": 9.34, "70 eV": 9.31, "100 eV": 8.58, "200 eV": 6.28, "500 eV": 3.45, "1000 eV": 2.04}, "its_peak": {"eV": 58, "Å²": 9.43}, "BEB_rate_coefficient_for_Maxwellian_electrons_m³_per_s": {"kT = 2 eV": 3.8e-16, "kT = 3 eV": 2.9e-15, "kT = 5 eV": 1.7e-14, "kT = 10 eV": 7.9e-14}, "agreement": "Its first level, at 9.80 eV, is 1% above ωB97M-V's vertical ionisation energy. Its peak is 6% above that on Hartree–Fock's levels, and its rate at kT = 3 eV is 3% above theirs."}, "in_ωB97M-V": {"dipole_moment_D": 1.06, "mean_polarisability_Å³": 8.38}, "atoms_in_ωB97X-D3(BJ)_Å": "As 0.000 0.000 0.000; H 0.067 -1.039 -1.103; H 0.890 0.964 -0.761; S -1.925 0.911 -0.662; H -2.458 0.896 0.565", "run_times": ["ωB97X-D3(BJ) relaxations of a neutral species, with its vibrations, and its single points in four functionals and with spin–orbit coupling, and its ions at that structure, its Hartree–Fock orbitals and its dipole in small fields, in PySCF (5 atoms): 97 s on 4 vCPUs (AMD EPYC).", "ωB97X-D3(BJ) single points of a neutral and its cation, with the neutral's Hartree–Fock orbitals and G0W0 levels, in PySCF (5 atoms): 25 s on 4 vCPUs (AMD EPYC)."]}